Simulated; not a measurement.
{"formula": "Sc3O3N", "space_group": "P2_1/m", "property": "Bader charges", "method": {"name": "r²SCAN, with Bader's analysis of the density", "program": "our DFT code", "known_error": "In our tests on over 100 crystals, our DFT code's and VASP's mean charges of an element differed by 0.01 e in the median, and by about 0.3 e at most, in perchlorates, where our DFT code's match a calculation with all the electrons."}, "notes": ["Sites are numbered by element in the order of the structure's list, and are given only where an element's atoms differ by 0.05 e or more.", "A Bader charge is not an oxidation state: in a salt it's usually smaller, and in an alloy it also counts how the atoms share the space.", "Our own script averages the atoms' charges, and gives any maximum of the density on a bond between two like atoms of a non-metal or metalloid to those atoms.", "The remaining notes are on the crystal's structure and ground state.", "The gap in r²SCAN is typically 20 to 30% too narrow, by our tests."], "structure": {"cell": {"a": 5.951, "b": 3.143, "c": 8.728, "beta": 100.1}, "sites": [["Sc", "2e", 0.0867, 0.25, 0.359], ["Sc", "2e", 0.233, 0.25, 0.9433], ["Sc", "2e", 0.5894, 0.25, 0.3512], ["O", "2e", 0.015, 0.25, 0.1216], ["O", "2e", 0.5485, 0.25, 0.1191], ["O", "2e", 0.6524, 0.25, 0.6152], ["N", "2e", 0.1589, 0.25, 0.6298]], "relaxed_in": "r²SCAN", "starting_structure": "a calculated one from the Alexandria database"}, "values": {"mean_charges_e": {"Sc": 2.01, "O": -1.4, "N": -1.84}, "charges_of_unlike_sites_e": {"Sc1": 1.97, "Sc2": 2.09, "Sc3": 1.98, "O1": -1.38, "O2": -1.38, "O3": -1.44}, "mean_basin_volumes_Å3": {"Sc": 8.6, "O": 13.6, "N": 13.9}}, "ground_state": {"method": "r²SCAN", "program": "our DFT code", "energy_above_hull_meV_per_atom": 89, "magnetic_order": "none"}, "run_times": {"this_property": ["Our DFT code, r²SCAN single point with Bader charges (14 atoms, 240 k-points): 22 s on 4 vCPUs (AMD EPYC)."]}}